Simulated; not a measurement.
{"formula": "Hf3Pd2Al4", "space_group": "C2/m", "property": "Bader charges", "method": {"name": "r²SCAN, with Bader's analysis of the density", "program": "our DFT code", "known_error": "In our tests on over 100 crystals, our DFT code's and VASP's mean charges of an element differed by 0.01 e in the median, and by about 0.3 e at most, in perchlorates, where our DFT code's match a calculation with all the electrons."}, "notes": ["Sites are numbered by element in the order of the structure's list, and are given only where an element's atoms differ by 0.05 e or more.", "A Bader charge is not an oxidation state: in a salt it's usually smaller, and in an alloy it also counts how the atoms share the space.", "Our own script averages the atoms' charges, and gives any maximum of the density on a bond between two like atoms of a non-metal or metalloid to those atoms.", "Electrons between the atoms, as in an electride, count as an atom's unless the density has a maximum there.", "The values leave out spin–orbit coupling."], "values": {"mean_charges_e": {"Hf": 1.24, "Pd": -2.52, "Al": 0.33}, "charges_of_unlike_sites_e": {"Hf1": 1.3, "Hf2": 1.21, "Al1": 0.64, "Al2": 0.02}, "mean_basin_volumes_Å3": {"Hf": 15.6, "Pd": 26.2, "Al": 14.1}}, "structure": {"cell": {"a": 9.731, "b": 4.418, "c": 8.343, "beta": 119.69}, "sites": [["Hf", "2a", 0, 0, 0], ["Hf", "4i", 0.3449, 0, 0.3211], ["Pd", "4i", 0.3863, 0, 0.7222], ["Al", "4i", 0.0861, 0, 0.4132], ["Al", "4i", 0.2881, 0, 0.9491]], "relaxed_in": "r²SCAN", "starting_structure": "a calculated one from the Alexandria database"}, "ground_state": {"method": "r²SCAN", "program": "our DFT code", "energy_above_hull_meV_per_atom": 81, "magnetic_order": "none"}, "run_times": {"this_property": ["Our DFT code, r²SCAN single point with Bader charges (9 atoms, 576 k-points): 18 s on 16 vCPUs (Intel Xeon)."]}}